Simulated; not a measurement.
{"formula": "TeO2", "space_group": "Fdd2", "property": "point defect", "of": {"defect": "interstitial O"}, "method": {"name": "r²SCAN supercell at one k-point, searched from several starting structures in PBEsol, corrected for its size, and set against HSE06's band edges", "program": "VASP 6.6.1, with our DFT code for the band edges and the permittivity, and pydefect 0.10.1 for the correction"}, "notes": ["Charges from 0 to −2 were calculated, in a supercell of 54 atoms whose images lie 10.0 Å apart. There, at one mean-value k-point, away from Γ, VASP relaxed seven defect structures with PBEsol, and then, with r²SCAN, the best at each charge that the defect held. A relaxation stops, often at its first step in the second functional, once it is predicted to gain under 4 meV more in the first or 8 meV in the second, and that gain is counted. One that runs out of steps may have up to 50 meV left. The size correction (after Kumagai and Oba) uses a static permittivity of 5 to 28 by axis.", "The remaining notes are on the crystal's structure and ground state.", "The gap in r²SCAN is typically 20 to 30% too narrow, by our tests."], "caution": "Some of these results are doubtful; see the notes after them.", "structure": {"cell": {"a": 8.207, "b": 10.389, "c": 4.496}, "sites": [["Te", "8a", 0, 0, 0], ["O", "16b", 0.1015, 0.1879, 0.9641]], "relaxed_in": "r²SCAN", "starting_structure": "a calculated one from the Alexandria database"}, "values": {"host_band_gap_eV": 4.4, "stable_charges": [0, -2], "further_charges_may_be_stable": true, "transition_levels": [{"charges": "0/-2", "above_valence_band_eV": 2.23, "below_conduction_band_eV": 2.17}], "formation_energy_with_fermi_level_at_valence_band_top_eV": {"0": 1.99, "-2": 6.45}, "formation_energy_with_fermi_level_in_mid_gap_eV": 1.99, "growth_for_these_energies": {"favours_the_defect": "most", "chemical_potentials_from_elements_at_0_K_eV": {"O": -1.1}, "in_equilibrium_with": ["O₂ gas at 1000 K and 1 bar"]}, "opposite_growth": {"chemical_potentials_from_elements_at_0_K_eV": {"O": -1.56}, "in_equilibrium_with": ["elemental Te"], "adds_to_formation_energy_eV": 0.46}}, "ground_state": {"method": "r²SCAN", "program": "our DFT code", "energy_above_hull_meV_per_atom": 15, "magnetic_order": "none"}, "notes_on_the_results": {"notes": ["Aligned by the mean electrostatic potential, HSE06's valence-band top lies 0.55 eV below r²SCAN's, and its conduction-band bottom 0.31 eV above r²SCAN's, whose gap is 3.54 eV with the supercell's settings. These values leave out spin–orbit coupling, which narrows the ground state's gap by 0.04 eV. Unless it is said below, a deep level stays put while those edges move, so its depth changes by that edge's shift.", "The level (0/−2) takes more than one electron at once (negative U), and there the charge −1 lies 0.22 eV higher with its hole self-trapped (and its self-interaction taken out).", "At a charge of −2, it has 2 Te at 2.00 to 2.04 Å and 2 O at 2.37 to 2.44 Å, and one O atom has moved 1.0 Å away from it. At a charge of 0, it has 1 Te at 1.79 Å.", "From its element at 0 K, whatever else that would form, it costs 1.10 eV less.", "The following capture's numbers are only for information, and aren't settled, since one of its two states is never stable. At a charge of −1 the defect can capture an electron from the conduction-band bottom, which frees 2.39 eV. The atoms then rearrange, by 12.4 amu^½ Å in mass-weighted distance, and give 1.09 eV to phonons, so the emission peaks at 1.30 eV. Of that relaxation, 0.44 eV is the correction for the cell's size, mostly for the ions' polarisation beyond it. The motion and its forces are only those within the cell. An atom moves by 1.5 Å or more, so that distance is too long if a like site lies nearer. By the forces that set off that motion, the phonons' mean energy is 66 meV, and so the Huang–Rhys factor is 16. That makes the band 0.63 eV wide at half its height in the cold, and 0.68 eV at 300 K. The two states' parabolas cross 0.39 eV up, which is the classical barrier to capture without light. Any error in HSE06's gap passes into these energies. This capture is at the level (−1/−2), 2.01 eV above the valence-band top and 2.39 eV below the conduction-band bottom. That isn't among the levels above, since the state at a charge of −1 misses being stable by 0.22 eV where it comes nearest. In that state the hole traps itself. It is shared by two O, which close from 2.37 to 2.17 Å and hold 58% and 28% of its orbital. A bond breaks between one O and one Te, which part from 2.14 to 3.45 Å.", "No run was made at a positive charge, since the search stops where PBEsol shows no level of the defect's own for more holes, so such a state isn't ruled out.", "With the Fermi level at the valence-band top, the formation energy is 4.44 eV at a charge of −1. By these runs that charge is never stable.", "O₂ is taken as no richer than at 1000 K and 1 bar, and all else is at 0 K. With the Fermi level less than 1.17 eV below the conduction-band bottom its energy is below zero, so it would form until it had pushed the Fermi level back.", "Only the nearest neighbours are listed, so longer bonds may be left out. HSE06 often makes so wide a gap too narrow, by a few tenths of an eV or, in the widest, by over 2 eV, so levels may lie further from one edge or both than is given, and one just inside the true gap may be missed. The edges' error also passes into the formation energies of charged states, and of those with a shallow or localised carrier.", "The remaining notes are on the crystal's structure and ground state.", "The crystal lies 15 meV per atom above another structure of this formula, a measured one (COD 1520934) in space group P2_12_12_1.", "Another structure of this formula, a measured one (COD 1530871) in space group P4_32_12, lies 14 meV per atom below the crystal."], "on_the_method": {"known_error": "This sort of defect wasn't checked systematically, but donors' levels deeper than 0.1 eV were 0.4 eV from measured ones on average, and anion vacancies' 0.6 eV; formation energies were 0.5 eV off for Schottky and Frenkel pairs, nearly all in halides, and a like calculation of neutral oxygen vacancies was 0.8 eV off."}}, "run_times": {"this_property": ["Our DFT code, r²SCAN single point (6 atoms, 5×5×5 k-mesh): 5 s on 4 vCPUs (AMD EPYC).", "Our DFT code, HSE06 single point with band energies (6 atoms, 75 k-points, bands at 3 k-points): 23 s on 16 vCPUs (AMD EPYC).", "Our DFT code, r²SCAN single point with band energies (6 atoms, 7×7×7 k-mesh, bands at 4 k-points): 8 s on 4 vCPUs (AMD EPYC).", "Our DFT code, r²SCAN DFPT Γ-point phonons, permittivity and Born charges with their ground state (6 atoms, 5×5×5 k-mesh, further k-points of its own for the field's response): 11 s on 16 vCPUs (AMD EPYC).", "pydefect, finite-size charge corrections, 13 runs: 2 to 4 s each on 4 vCPUs (AMD EPYC), summing to 36 s.", "Its runs, timed or not, include those on the perfect crystal, and any on an element, but not those behind its hull of competing phases."]}}